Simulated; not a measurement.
{"material": "amorphous C₆₁B₁₉H₁₂N₈ at 2.647 g/cm³", "nominal_atomic_percent": {"B": 19.0, "C": 61.0, "H": 12.0, "N": 8.0}, "how_its_cells_were_made": "Learned potentials (NEPs) cooled 6 melts of about 109 atoms (starting temperature 4000 K) at 8.8 to 140 K/ps, at the stated density. Of several coolings of each, the amorphous one of lowest energy was annealed by the learned potential PET-MAD. The amorphous ones were 5 from NEP89. VASP, in r²SCAN+rVV10 without spin, then relaxed each glass's atoms at 0 K. Springs hindered gas molecules from forming while it was hot. The density is an input. So fast a quench leaves far more dangling bonds than a real film has, and the composition may really crystallise or unmix.", "remarks": ["Some of these results are doubtful; see the notes after them."], "cell": "Number 1 of 5. One cell's values scatter about the glass's.", "atoms_in_the_cell": {"B": 20, "C": 66, "H": 13, "N": 9}, "structure": {"method": "A learned potential's quench, last relaxed in r²SCAN+rVV10 by our DFT code.", "cubic_cell_side_angstrom": 8.964, "positions_angstrom": {"B": [[3.02, 2.63, 2.2], [1.68, 5.52, 7.37], [8.76, 5.08, 6.5], [7.65, 5.02, 2.07], [7.39, 3.89, 7.45], [0.03, 7.05, 4.6], [6.65, 3.26, 0.82], [2.86, 7.02, 5.9], [6.04, 5.3, 5.52], [2.55, 0.1, 3.8], [5.34, 7.3, 5.91], [5.27, 5.97, 0.75], [5.94, 6.14, 3.31], [7.37, 3.83, 5.67], [8.23, 2.68, 2.5], [7.45, 8.58, 6.93], [1.84, 6.64, 2.6], [4.27, 5.35, 4.39], [1.7, 7.72, 8.01], [0.11, 6.24, 8.96]], "C": [[7.3, 0.15, 2.34], [5.54, 3.11, 1.98], [1.14, 3.11, 8.73], [4.52, 5.01, 8.85], [4.96, 8.84, 3.82], [8.66, 8.76, 0.18], [5.74, 6.04, 6.9], [1.22, 3.1, 7.28], [4.08, 7.5, 2.15], [4.03, 3.86, 0.41], [6.18, 8.72, 1.68], [5.67, 1.72, 5.3], [7.22, 0.73, 3.67], [7.21, 2.26, 3.67], [2.14, 5.13, 4.3], [1.19, 1.79, 5.01], [2.72, 7.77, 2.18], [1.13, 0.43, 4.33], [3.94, 8.17, 5.93], [8.9, 8.79, 6.43], [1.49, 4.22, 0.63], [2.32, 0.23, 2.23], [7.09, 2.4, 5.22], [1.26, 4.32, 6.47], [4.76, 6.2, 2.2], [8.11, 5.38, 7.9], [0.42, 0.93, 8.63], [6.89, 6.28, 7.84], [0.82, 0.52, 2.5], [7.79, 6.34, 1.21], [3.94, 5.02, 2.72], [6.58, 6.7, 0.29], [0.35, 6.66, 3.06], [4.45, 2.68, 7.25], [4.58, 3.91, 6.6], [3.93, 2.66, 8.56], [4.96, 2.73, 4.41], [5.88, 2.76, 3.23], [7.26, 8.95, 8.48], [6.07, 0.38, 4.63], [5.03, 8.57, 2.46], [0.75, 1.97, 0.48], [1.36, 2.94, 4.28], [3.5, 0.37, 8.14], [4.15, 3.69, 1.92], [0.58, 1.93, 2.04], [0.38, 8.43, 5.17], [6.51, 8.32, 5.69], [3.19, 1.26, 1.52], [4.08, 0.38, 6.86], [4.81, 4.03, 5.23], [1.11, 1.92, 6.5], [4.6, 5.16, 7.4], [1.68, 4.14, 2.01], [3.5, 1.42, 0.07], [8.63, 8.7, 1.78], [1.56, 4.15, 5.0], [0.6, 0.85, 7.22], [4.78, 1.53, 6.5], [2.39, 5.19, 2.8], [3.8, 8.68, 4.53], [1.56, 5.49, 8.94], [8.51, 7.25, 2.03], [1.55, 2.89, 2.78], [6.23, 8.19, 0.29], [7.53, 5.02, 4.73]], "H": [[7.43, 7.13, 7.35], [7.81, 1.76, 5.73], [2.3, 6.13, 0.46], [0.17, 5.59, 3.08], [7.0, 1.05, 8.53], [8.11, 0.48, 4.19], [4.21, 1.03, 1.91], [3.94, 2.4, 4.13], [3.62, 7.4, 8.17], [3.66, 5.65, 7.11], [8.19, 4.61, 8.7], [5.26, 8.33, 8.8], [7.22, 7.74, 5.1]], "N": [[5.41, 6.35, 4.61], [1.85, 6.84, 6.87], [7.08, 5.3, 3.37], [6.75, 3.15, 8.39], [7.9, 3.72, 1.56], [0.41, 7.63, 8.64], [3.01, 6.03, 4.86], [8.42, 5.96, 5.33], [2.99, 8.11, 8.55]]}}, "density": {"method": "It's an input.", "g_per_cm3": 2.65}, "pressure": {"method": "The static pressure at that density, in r²SCAN+rVV10 by our DFT code.", "known_error": "It was within 1.5 GPa of VASP's in 19 films. It depends on the quench, and isn't a prediction of a deposited film's stress.", "caution": "Some of these results are doubtful; see the notes after them.", "gpa": 12.7, "notes_on_the_results": {"caution": ["At this density the quenched network is strongly compressed, so the values below aren't those of a film that is free of stress."]}}, "thermal_conductivity": {"method": "Calculated by the harmonic theory of Allen and Feldman, in r²SCAN+rVV10 without spin, by our plane-wave PAW DFT code. That relaxed the cell's atoms again at its volume, to 0.003 eV/Å, and found its force constants by perturbation theory, at 500 eV and the k-point (¼, ¼, ¼). They were interpolated to 4×4×4 wavevectors. The long-ranged forces of the Born charges are left out in this cell, where the filled and empty levels at that k-point, which may be a defect's, lie within 0.5 eV, and the levels there are smeared by 0.05 eV. A mode's diffusivity sums its couplings to the others by the heat flux, and we gave that sum's delta function a Gaussian's standard deviation of 2.7 meV, which is four spacings of the lower half of the modes. The modes have Bose–Einstein statistics, and the structure is frozen at every temperature. Anharmonicity, the long free paths of sound waves, any electrons' heat and a film's interfaces are left out.", "known_error": "It failed its check, and can read far too low. For 17 films of silicon nitride, silicon and carbon at room temperature, it gave a median 0.7 of the measured value, and 0.4 to 1.0 for eight in ten. It told them apart no better than one constant does. Hydrogenated silicon came out at a third of the measured value, and a bulk diamond-like carbon at under a tenth. Three carbon films read 0.8 to 1.5 at room temperature, and 0.4 to 0.9 at 100 K.", "cautions": ["Some of these results are doubtful; see the notes after them."], "at_300_k_w_per_m_k": 1.92, "along_x_y_and_z_at_300_k_w_per_m_k": [1.34, 1.94, 2.48], "by_temperature_w_per_m_k": {"100 K": 0.465, "150 K": 0.86, "200 K": 1.26, "250 K": 1.61, "300 K": 1.92, "400 K": 2.38, "500 K": 2.68, "600 K": 2.88}, "notes_on_the_results": {"cautions": ["In this cell, halving or doubling the Gaussian changes the value at 100 K by 29%."]}}, "notes_on_the_results": {"remarks": ["1 of the 6 melts ended with crystallites or stacked layers, and is left out."]}, "run_times": ["r²SCAN+rVV10 relaxation, perturbation theory and Allen–Feldman sums in our DFT code (108 atoms): 349 s on 16 vCPUs (AMD EPYC)."]}